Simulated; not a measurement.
{"formula": "Tl3TmBi2Te6", "space_group": "C2/m", "property": "refractive index and optical absorption", "method": {"name": "r²SCAN+rVV10 by independent particles, moved to HSE06's gap, without excitons, local fields, phonons or spin–orbit coupling", "program": "our DFT code", "known_error": "We have no test with 4f electrons held in the core, and in our tests on 54 other crystals with direct gaps over 1.2 eV, it missed the refractive index measured below the gap by 3% on average."}, "notes": ["Coordinates of k are in the reciprocal axes of the conventional cell.", "The remaining notes are on the crystal's structure and ground state.", "Tm is calculated as trivalent, with its 4f electrons held in the core, so their moment and levels are left out. Its PAW file is pslibrary's, regenerated with an added f projector that was set by agreement with VASP.", "Tm's empty 4f level may really lie below the conduction band, and narrow the gap.", "Without spin–orbit coupling, the gap in r²SCAN+rVV10 of a compound of Pb, Bi or Po can be far wider than the real one, as it is in PbTe and Bi₂Te₃."], "caution": "Some of these results are doubtful; see the notes after them.", "structure": {"cell": {"a": 7.747, "b": 13.424, "c": 8.338, "beta": 108.03}, "sites": [["Tl", "2a", 0, 0, 0], ["Tl", "4g", 0, 0.3317, 0], ["Tm", "2d", 0, 0.5, 0.5], ["Bi", "4h", 0, 0.166, 0.5], ["Te", "4i", 0.2482, 0, 0.7194], ["Te", "8j", 0.2356, 0.3374, 0.7195]], "relaxed_in": "r²SCAN+rVV10", "starting_structure": "a calculated one from the Alexandria database"}, "values": {"refractive_index_at_long_wavelengths": 3.99, "electronic_permittivity": 16.0, "refractive_index_at_589_nm": 6.38, "refractive_index_at_589_nm_by_polarisation": {"at 51° from c": 6.06, "along b": 6.31, "at 33° from a": 6.74}, "birefringence_at_long_wavelengths": 0.043, "birefringence_at_589_nm": 0.678, "abbe_number": null, "onset_of_direct_absorption_at_1_per_μm_eV": 1.43, "onset_above_band_gap_eV": 0.4, "onset_of_direct_absorption_at_10_per_μm_eV": 1.9, "direct_absorption_at_589_nm_per_μm": 24, "efficiency_of_an_ideal_solar_cell_0.5_μm_thick_by_direct_absorption_percent": 21.1}, "ground_state": {"method": "r²SCAN+rVV10", "program": "our DFT code", "energy_above_hull_meV_per_atom": 5, "magnetic_order_without_4f_moments": "none"}, "notes_on_the_results": {"notes": ["Every transition is moved up by 0.20 eV, which makes the least direct gap 1.41 eV, as in HSE06. The band gap in HSE06 is 1.03 eV, and without phonons nothing is absorbed between the two.", "The transition across r²SCAN+rVV10's least direct gap, at a point near k = (0, 0.32, 0.5), is allowed: its Kane energy 2|p|²/m is 1.24 eV, as a mean over polarisations.", "Some polarisation reaches 1 per μm at 1.41 eV, and at 1.62 eV all of them do, a spread of 0.21 eV. The first polarisation lies at 53° from c and the last at 8° from a, 63° apart.", "Up to 8 eV, the mean ε₂, smoothed by 0.1 eV, has a peak of 40 at 2.6 eV.", "Light of 589 nm lies above the direct gap, so the index there is the real part of a complex one, which we haven't tested and which can change fast with the wavelength. The mean index doesn't rise from 656 nm to 486, where it is 5.62 and 5.37, so it has no Abbe number.", "Sunlight (AM1.5G) offers 46.4 mA/cm² above the band gap of 1.03 eV, of which a film 500 nm thick on a mirror, with no reflection at its front, absorbs 31.2 by direct transitions. With only the radiative loss of a perfect absorber with that gap, a film's efficiency would be 21.1%. With so indirect a gap a real film also absorbs with a phonon's help, as silicon does, and could be far more efficient.", "With Tl and Bi, spin–orbit coupling could lower the edge by anything from almost nothing to about 1.2 eV, and no value from this spectrum is corrected for that. If p, d or f levels of Tl, Bi and Te form a band edge, spin–orbit coupling mixes them, which can shrink the spread between polarisations. The 4f electrons of Tm are held in the core, so every transition from or to them is missing, and the real crystal can absorb light below these onsets.", "Spin–orbit coupling, which is left out, may take much of so narrow a gap or invert it, which would make this spectrum's edge false.", "The onsets share the error of HSE06's gap. We have no test on a narrow gap among heavy atoms with 4f electrons in the core, and in our tests on 56 compounds of Tl, Pb or Bi, HSE06 without spin–orbit coupling missed the measured gap by 0.5 eV on average, and was usually too wide.", "The remaining notes are on the crystal's structure and ground state.", "A further run in VASP shows that spin–orbit coupling may open, close or invert a gap in the ground state."]}, "run_times": {"this_property": ["Our DFT code, HSE06 single point with band energies (12 atoms, 36 k-points, bands at 6 k-points): 2.4 min on 32 vCPUs (Intel Xeon).", "Our DFT code, r²SCAN+rVV10 single point with independent-particle optics (12 atoms, 100 k-points, 164 bands, k·p interpolation between the k-points): 78 s on 16 vCPUs (Intel Xeon).", "Our DFT code, r²SCAN+rVV10 single point with independent-particle optics (12 atoms, 100 k-points, 1 k-point for the optics, 26 empty bands): 24 s on 16 vCPUs (Intel Xeon).", "Together these used 1.8 vCPU-hours."]}}